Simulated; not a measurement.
{"formula": "C8H12CdN6S4", "space_group": "P2_1/c", "property": "effective masses", "method": {"name": "r²SCAN+rVV10 without spin–orbit coupling or phonons, as the bare bands' conductivity masses, averaged over each edge's carriers at 300 K", "program": "The DFT code and BoltzTraP2 26.3.1"}, "notes": ["A carrier's mass is the harmonic mean over directions.", "The distance to the next band is the least at one k-point, among the states within 0.1 eV of the edge.", "Coordinates of k are in the reciprocal axes of the conventional cell.", "The remaining notes are on the crystal's structure and ground state.", "The gap in r²SCAN+rVV10 is typically 20 to 30% too narrow, by our tests."], "caution": "Some of these results are doubtful; see the notes after them.", "structure": {"cell": {"a": 6.069, "b": 10.457, "c": 11.751, "beta": 99.11}, "sites": [["Cd", "2a", 0, 0, 0], ["C", "4e", 0.0638, 0.1445, 0.2654], ["C", "4e", 0.4045, 0.0157, 0.6042], ["C", "4e", 0.4547, 0.0988, 0.8866], ["C", "4e", 0.4761, 0.6241, 0.9454], ["N", "4e", 0.0534, 0.1013, 0.3567], ["N", "4e", 0.2773, 0.068, 0.9036], ["N", "4e", 0.3038, 0.5708, 0.0092], ["H", "4e", 0.1883, 0.5183, 0.9519], ["H", "4e", 0.2214, 0.6434, 0.0438], ["H", "4e", 0.2714, 0.0524, 0.6471], ["H", "4e", 0.3936, 0.6856, 0.8769], ["H", "4e", 0.409, 0.1809, 0.4941], ["H", "4e", 0.4823, 0.0414, 0.3346], ["S", "4e", 0.0827, 0.207, 0.14], ["S", "4e", 0.3038, 0.647, 0.643]], "relaxed_in": "r²SCAN+rVV10", "starting_structure": "a measured one from the Crystallography Open Database"}, "values": {"electron_mass_mₑ": 4.3, "electron_masses_by_direction_mₑ": {"at 2° from a": 1.6, "at 2° from the normal to the ab plane": 22, "along b": 32}, "electron_density_of_states_mass_mₑ": 7.3, "effective_density_of_conduction_states_at_300_K_per_cm3": 4.9e+20, "conduction_bottom_at": "near k = (0.06, 0, −0.43)", "distance_to_the_next_conduction_band_eV": 0.0, "hole_mass_mₑ": 16, "hole_masses_by_direction_mₑ": {"along a": 9.7, "normal to the ab plane": 18, "along b": 30}, "hole_density_of_states_mass_mₑ": 16, "effective_density_of_valence_states_at_300_K_per_cm3": 1.6e+21, "valence_top_at": "zone-boundary point k = (0.5, 0, 0)", "distance_to_the_next_valence_band_eV": 0.0}, "ground_state": {"method": "r²SCAN+rVV10", "program": "dft", "energy_above_hull_meV_per_atom": 185, "magnetic_order": "none"}, "notes_on_the_results": {"notes": ["Two bands meet at the valence top, to within 5 meV."], "on_the_method": {"known_error": "We have no test on bands as narrow as its electrons' and holes', whose masses depend strongly on the functional, and whose real carriers often hop as small polarons."}}, "run_times": {"this_property": ["r²SCAN+rVV10 single point with band energies, 7 runs (62 atoms, 16 k-points): from 9 s (bands at 2 k-points) to 69 s (bands at 320 k-points) on 16 vCPUs (AMD EPYC), summing to 4.5 min.", "BoltzTraP2, band interpolation and Boltzmann transport (62 atoms, 11 bands, 449 irreducible k-points): 11 s on 4 vCPUs (Intel Xeon).", "Together these used 72 vCPU-minutes."]}}